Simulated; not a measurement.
{"formula": "CH4FMgNa3O7P2", "space_group": "P2_1/m", "property": "spin–orbit splittings at the band edges", "method": {"name": "r²SCAN with spin–orbit coupling", "program": "dft", "known_error": "In our tests on 11 semiconductors with no atom heavier than tellurium, r²SCAN's split-off energies were typically 5% under the measured ones (in Carrier and Wei, arXiv:cond-mat/0403409), while its gaps are usually too narrow, and its spin splittings have had only one test against measurement (Sakano et al., arXiv:1205.3005)."}, "notes": ["The bands, and so the gap, were made self-consistent with spin–orbit coupling, with no atom moved.", "The crystal has an inversion, which with time reversal keeps every level twofold, so no band's spins are split.", "The remaining notes are on the crystal's structure and ground state.", "The gap in r²SCAN+rVV10 is typically 20 to 30% too narrow, by our tests."], "structure": {"cell": {"a": 7.908, "b": 7.092, "c": 8.043, "beta": 118.43}, "sites": [["Na", "2e", 0.3861, 0.25, 0.2584], ["Na", "4f", 0.2017, 0.012, 0.48], ["Mg", "2a", 0, 0, 0], ["H", "4f", 0.1179, 0.1415, 0.7262], ["H", "4f", 0.4789, 0.1264, 0.9246], ["C", "2e", 0.5674, 0.25, 0.9382], ["P", "2e", 0.6224, 0.25, 0.7438], ["P", "2e", 0.774, 0.25, 0.1728], ["O", "2e", 0.0965, 0.25, 0.6419], ["O", "2e", 0.4344, 0.25, 0.5595], ["O", "2e", 0.6935, 0.25, 0.3114], ["O", "4f", 0.1055, 0.5735, 0.8091], ["O", "4f", 0.2602, 0.5702, 0.2328], ["F", "2e", 0.1025, 0.25, 0.013]], "relaxed_in": "r²SCAN+rVV10", "starting_structure": "a measured one from the Crystallography Open Database"}, "values": {"r²SCAN_gap_without_the_coupling_eV": 5.78, "r²SCAN_gap_with_the_coupling_eV": 5.78, "valence_top_at": "Γ", "conduction_bottom_at": "Γ", "valence_spin_splitting_meV": 0, "valence_spin_splitting_coefficient_α_eV_Å": 0, "conduction_spin_splitting_meV": 0, "conduction_spin_splitting_coefficient_α_eV_Å": 0}, "ground_state": {"method": "r²SCAN+rVV10", "program": "dft", "energy_above_hull_meV_per_atom": 49, "magnetic_order": "none"}, "notes_on_the_results": {"notes": ["Without the coupling, neither edge is a threefold level that lies clear of the other bands, so no split-off energy is given."]}, "run_times": {"this_property": ["r²SCAN single point, 2 runs (38 atoms): 8 s (36 k-points) and 12 s (96 k-points) on 16 vCPUs (AMD EPYC).", "r²SCAN single point with band energies, 2 runs (38 atoms, 36 k-points): 6 s (bands at 5 k-points) and 17 s (bands at 73 k-points) on 16 vCPUs (AMD EPYC).", "r²SCAN+SOC single point with band energies (38 atoms, 36 k-points, with a search for the band edges over many further k-points): 27 s on 16 vCPUs (AMD EPYC).", "Together these used 19 vCPU-minutes."]}}